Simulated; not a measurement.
{"formula": "Y3AlO6", "space_group": "Cmc2_1", "property": "Pockels effect", "method": {"name": "r²SCAN perturbation theory for χ⁽²⁾, the Raman tensors, the Born charges and the vibrations at Γ, in a clamped cell at 0 K and at low optical frequency", "program": "The DFT code, with our own scripts for combining those by Veithen, Gonze and Ghosez's formula", "known_error": "In our tests on ten bulk crystals with gaps over 1.5 eV in r²SCAN, a main entry was typically 16% from the measured one and 0.6 to 1.3 times it, but three or four times off against films of AlN and GaN, and other entries were rougher."}, "notes": ["r is in Voigt's notation, with x, y and z along a, b and c. Symmetry gives the entries that aren't listed, and all change sign in the inverted crystal.", "Each largest value is over all polarisations of the light and directions of the field. The field's sense, which isn't given, is the one that makes r positive, and its parts' signs follow that.", "A field E changes the refractive index n by −n³rE/2.", "The remaining notes are on the crystal's structure and ground state.", "The gap in r²SCAN is typically 20 to 30% too narrow, by our tests."], "caution": "The crystal's structure or ground state is in some doubt; see the notes after the results.", "structure": {"cell": {"a": 8.818, "b": 11.051, "c": 5.355}, "sites": [["Y", "4a", 0, 0.1032, 0], ["Y", "8b", 0.1927, 0.3941, 0.0447], ["Al", "4a", 0, 0.3056, 0.5813], ["O", "4a", 0, 0.2864, 0.2539], ["O", "4a", 0, 0.4548, 0.7065], ["O", "8b", 0.153, 0.238, 0.7453], ["O", "8b", 0.1605, 0.0157, 0.2738]], "relaxed_in": "r²SCAN", "starting_structure": "a calculated one from the Materials Project"}, "values": {"largest_r_pm_per_V": 1.05, "largest_n3r_pm_per_V": 7.3, "largest_n3r_over_the_permittivity_along_the_field_pm_per_V": 0.56, "of_the_largest_r": {"light_polarised": "along b", "field": "along c", "electrons_part_pm_per_V": 0.12, "ions_part_pm_per_V": 0.93, "clamped_permittivity_along_the_field": 13.1, "vibrations_that_give_most": [{"frequency_cm-1": 183, "part_pm_per_V": 0.9, "kinetic_energy": "66% on O and 30% on Y"}, {"frequency_cm-1": 145, "part_pm_per_V": 0.44, "kinetic_energy": "74% on Y and 24% on O"}, {"frequency_cm-1": 281, "part_pm_per_V": -0.38, "kinetic_energy": "59% on O, 30% on Y and 11% on Al"}]}, "r_pm_per_V": {"r23": -1.05, "r33": 0.92, "r51": -0.85, "r13": -0.62, "r42": -0.31}, "electrons_parts_pm_per_V": {"r23": -0.12, "r33": 0.33, "r51": -0.21, "r13": -0.21, "r42": -0.12}, "ions_parts_pm_per_V": {"r23": -0.93, "r33": 0.59, "r51": -0.63, "r13": -0.41, "r42": -0.19}, "refractive_indices_for_light_polarised": {"along a": 1.924, "along b": 1.907, "along c": 1.928}}, "ground_state": {"method": "r²SCAN", "program": "dft", "energy_above_hull_meV_per_atom": 15, "magnetic_order": "none"}, "notes_on_the_results": {"notes": ["The electrons' response keeps r²SCAN's own gap, which is about 5.1 eV on its k-mesh, though a mesh can miss the band edges. The cell is clamped, as above its acoustic resonances, so the part that a piezoelectric strain adds is left out.", "The product n³r is largest for about the same light and field as r.", "The ratio of n³r to the clamped permittivity along the field is largest for about the same light and field as r.", "The remaining notes are on the crystal's structure and ground state.", "Learned potentials relaxed some other structures of this formula and put them higher, and DFT didn't calculate them, so one may still be lower."]}, "run_times": {"this_property": ["r²SCAN DFPT Raman tensors and χ⁽²⁾ with their ground state (20 atoms, 3×3×3 k-mesh, 36-point k-mesh for the density and further k-points of its own for the field's response): 67 s on 16 vCPUs (AMD EPYC).", "r²SCAN DFPT Γ-point phonons, permittivity and Born charges with their ground state (20 atoms, 48 k-points, further k-points of its own for the field's response): 39 s on 16 vCPUs (AMD EPYC).", "Together these used 28 vCPU-minutes."]}}